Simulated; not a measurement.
{"formula": "Y5Zn4Al", "space_group": "P4/mmm", "property": "electric field gradients and quadrupole couplings", "method": {"name": "r²SCAN", "program": "dft", "known_error": "In our tests on 74 crystals, 83 quadrupole couplings of various elements lay typically 10% from the measured ones, and within 25% four times in five, though small ones can be far off."}, "notes": ["The gradients are for atoms at rest. Vzz is the tensor's principal value of largest size. A coupling is the size of eQVzz/h, for the isotope's tabulated quadrupole moment Q (Stone, IAEA, INDC(NDS)-0833, 2021). A site's number counts its element's sites in the structure's order."], "values": {"sites": {"Y1": {"Vzz_1e21_V_per_m2": 0.24, "asymmetry": 0.0}, "Y2": {"Vzz_1e21_V_per_m2": 0.18, "asymmetry": 0.0}, "Y3": {"Vzz_1e21_V_per_m2": -0.52, "asymmetry": 0.0}, "Zn1": {"Vzz_1e21_V_per_m2": -0.29, "asymmetry": 0.0, "isotope": "67Zn", "quadrupole_coupling_size_MHz": 0.859, "highest_NQR_line_MHz": 0.258}, "Zn2": {"Vzz_1e21_V_per_m2": 0.9, "asymmetry": 0.0, "isotope": "67Zn", "quadrupole_coupling_size_MHz": 2.67, "highest_NQR_line_MHz": 0.8}, "Al": {"Vzz_1e21_V_per_m2": -1.04, "asymmetry": 0.0, "Vzz_axis": "along c", "isotope": "27Al", "quadrupole_coupling_size_MHz": 3.68, "highest_NQR_line_MHz": 1.1}}}, "structure": {"cell": {"a": 3.565, "c": 17.959}, "sites": [["Y", "1a", 0, 0, 0], ["Y", "2g", 0, 0, 0.1985], ["Y", "2g", 0, 0, 0.3963], ["Zn", "2h", 0.5, 0.5, 0.0998], ["Zn", "2h", 0.5, 0.5, 0.2973], ["Al", "1d", 0.5, 0.5, 0.5]], "relaxed_in": "r²SCAN", "starting_structure": "a calculated one from the Alexandria database"}, "ground_state": {"method": "r²SCAN", "program": "dft", "energy_above_hull_meV_per_atom": 2, "magnetic_order": "none"}, "notes_on_the_results": {"notes": ["By Löwdin's projections, Al's p orbital along the axis of Vzz holds 0.94 electrons, and the two across it 0.79 each on average. These counts move charge from anions to cations, so they compare only between sites with like neighbours, and to about 0.03 electron. In our tests an imbalance of under 0.2 electron followed the gradient poorly.", "At Y1, Y2, Y3, Zn1 and Zn2, a coarser mesh of k-points may change the gradient by up to a quarter, or by 0.04 × 10²¹ V/m² where it is small."]}, "run_times": {"this_property": ["r²SCAN single point with electric field gradients, 2 runs (10 atoms): 13 s (900 k-points) and 14 s (1,734 k-points) on 16 vCPUs (AMD EPYC).", "r²SCAN single point (10 atoms, 392 k-points): 22 s on 4 vCPUs (AMD EPYC).", "Together these used 8.7 vCPU-minutes."]}}